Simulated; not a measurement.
{"material": "amorphous Ge₁₇Se₇₄Te₉", "nominal_atomic_percent": {"Ge": 17.0, "Se": 74.0, "Te": 9.0}, "how_its_cells_were_made": "A learned potential (a NEP) cooled 6 melts of about 100 atoms (starting temperature 1200 K) at 0.7 K/ps, under 0.3 GPa, and another, PET-MAD, annealed them. VASP, in r²SCAN+rVV10 without spin, then relaxed each glass's atoms and volume at 0 K. The melts were cooled under a load, which was chosen to bring six trial glasses near their measured densities. So fast a quench leaves more disorder than a real glass has, and the composition may really crystallise or unmix.", "cell": "Number 3 of 6. One cell's values scatter about the glass's.", "atoms_in_the_cell": {"Ge": 17, "Se": 74, "Te": 9}, "structure": {"method": "A learned potential's quench, last relaxed in r²SCAN+rVV10 by our DFT code.", "cubic_cell_side_angstrom": 14.504, "positions_angstrom": {"Ge": [[8.74, 6.47, 12.54], [5.69, 6.83, 14.12], [4.58, 5.15, 4.32], [11.64, 1.43, 2.93], [2.07, 11.85, 13.74], [3.63, 7.86, 6.39], [11.23, 11.19, 9.29], [11.01, 14.09, 0.08], [3.6, 4.54, 7.8], [8.99, 3.61, 8.06], [13.12, 4.42, 3.78], [2.82, 2.04, 5.27], [5.29, 13.27, 12.64], [12.07, 4.83, 6.67], [8.56, 12.07, 12.63], [2.7, 0.95, 13.46], [14.09, 10.36, 11.07]], "Se": [[14.47, 10.72, 13.41], [2.36, 9.86, 6.44], [6.28, 4.84, 2.66], [3.17, 8.69, 13.51], [9.19, 1.12, 0.05], [13.68, 2.58, 2.38], [12.49, 7.91, 3.61], [4.36, 4.66, 10.04], [2.43, 2.46, 7.58], [8.51, 14.19, 11.56], [1.24, 3.09, 10.94], [12.44, 10.55, 7.35], [4.08, 3.7, 0.72], [5.27, 8.24, 12.23], [2.12, 0.92, 11.11], [14.4, 6.86, 10.34], [14.21, 4.18, 5.87], [14.26, 12.47, 9.96], [8.06, 0.14, 7.56], [10.74, 5.22, 12.19], [13.81, 6.23, 2.44], [10.53, 11.86, 13.92], [7.03, 2.57, 2.77], [11.54, 13.67, 2.37], [3.53, 6.02, 0.2], [3.31, 12.27, 11.74], [2.05, 13.02, 4.53], [13.41, 2.81, 11.12], [11.33, 3.25, 8.3], [7.29, 5.1, 13.85], [0.91, 12.71, 6.77], [11.86, 5.62, 14.23], [12.05, 13.24, 10.18], [9.05, 8.8, 5.25], [7.74, 11.51, 3.13], [5.08, 0.88, 13.72], [7.79, 2.22, 6.52], [1.25, 0.6, 4.06], [2.57, 3.98, 3.95], [0.52, 8.97, 5.24], [4.03, 7.45, 4.08], [5.72, 8.32, 7.47], [7.07, 10.12, 4.89], [1.17, 9.53, 3.03], [6.64, 11.91, 14.04], [13.04, 0.1, 13.47], [8.34, 10.25, 11.07], [8.17, 3.18, 10.27], [10.21, 2.71, 1.48], [2.9, 13.18, 8.3], [10.88, 4.71, 4.55], [9.18, 13.16, 6.06], [6.32, 8.26, 1.46], [5.53, 4.8, 6.45], [1.97, 2.9, 0.07], [4.86, 0.9, 5.26], [13.09, 2.46, 13.41], [11.84, 9.57, 10.96], [8.68, 5.82, 7.19], [3.38, 10.42, 0.59], [9.36, 8.5, 13.7], [14.12, 11.18, 2.54], [2.15, 6.37, 7.48], [11.28, 1.63, 5.28], [8.88, 11.24, 9.01], [6.46, 13.62, 10.55], [5.17, 10.17, 8.8], [14.37, 0.2, 7.08], [1.05, 8.87, 9.91], [13.31, 7.42, 13.73], [0.52, 6.33, 12.53], [1.78, 13.84, 0.46], [7.72, 13.61, 4.17], [12.31, 7.03, 7.36]], "Te": [[5.73, 2.51, 10.07], [4.97, 12.29, 7.33], [8.81, 7.8, 1.55], [11.94, 13.86, 6.16], [7.38, 7.0, 10.46], [12.06, 9.68, 1.85], [10.06, 7.16, 8.86], [11.02, 10.34, 5.13], [5.12, 0.91, 2.71]]}}, "density": {"method": "The volume that VASP's r²SCAN+rVV10 gave after the learned potential's quench.", "known_error": "It was about 4% under the measured density in 32 chalcogenide glasses and films.", "g_per_cm3": 4.48}, "thermal_conductivity": {"method": "Calculated by the harmonic theory of Allen and Feldman, in r²SCAN+rVV10 without spin, by our plane-wave PAW DFT code. That relaxed the cell's atoms again at its volume, to 0.003 eV/Å, and found its force constants by perturbation theory, at 300 eV and Γ. They were interpolated to 4×4×4 wavevectors, with the long-ranged forces of the Born charges. A mode's diffusivity sums its couplings to the others by the heat flux, and we gave that sum's delta function a Gaussian's standard deviation of 0.36 meV, which is four spacings of the lower half of the modes. The modes have Bose–Einstein statistics, and the structure is frozen at every temperature. Anharmonicity, the long free paths of sound waves, any electrons' heat and a film's interfaces are left out.", "known_error": "It usually reads low, and it failed its check on changes. For about 35 chalcogenide glasses and films at room temperature, it gave a median of about 0.75 of the measured value, and 0.6 to 1.15 for eight in ten. Most bulk selenides read about 0.7, as did Ge₂Sb₂Te₅, the best-measured film, while one laboratory's films and two Te-rich glasses mostly read high. It followed the changes among bulk Ge–Ga–Se glasses, but among like tellurides it did worse than assuming none. Other temperatures are unchecked, and many such glasses soften or crystallise below 600 K.", "at_300_k_w_per_m_k": 0.133, "along_x_y_and_z_at_300_k_w_per_m_k": [0.144, 0.141, 0.114], "by_temperature_w_per_m_k": {"100 K": 0.122, "150 K": 0.128, "200 K": 0.131, "250 K": 0.132, "300 K": 0.133, "400 K": 0.134, "500 K": 0.134, "600 K": 0.135}}, "dielectric_response": {"method": "Perturbation theory in r²SCAN+rVV10 by our DFT code, on one shifted k-point, with the ions' part from the harmonic modes at Γ. One soft mode can dominate that part in a cell.", "known_error": "These weren't checked against measurements, and defect levels in a quenched cell's gap can inflate them. In 99 chalcogenide cells the electronic constant was a median 6% above that of a method in VASP, and the static one 9%. In this cell, the program warned that the k-points may be too few for this response.", "electronic_dielectric_constant": 7.92, "static_dielectric_constant": 12.9, "mean_born_charges_e": {"Ge": 2.45, "Se": -0.65, "Te": 0.69}}, "run_times": ["r²SCAN+rVV10 relaxation, perturbation theory with a field and Allen–Feldman sums in our DFT code (100 atoms): 1,046 s on 16 vCPUs (AMD EPYC)."]}